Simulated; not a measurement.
{"formula": "TmCuSn", "space_group": "P6_3/mmc", "property": "Seebeck coefficient against doping and temperature", "of": {"carriers": "electrons"}, "method": {"name": "Boltzmann equation at a constant relaxation time, on HSE06's bands without spin–orbit coupling, as our own script fitted them to its levels and r²SCAN's", "program": "Our DFT code and BoltzTraP2 26.3.1", "known_error": "In our tests on five undoped semimetals at 300 K, it had the wrong sign in two, and missed the measured coefficients by 8 to 79 μV/K, while it gave another, Fe₂VAl, a false gap of about 1 eV. In later tests with our DFT code on ScAs and WSi₂, whose bands overlap by over 1 eV, it had the right signs, and missed their small coefficients by up to 7 μV/K. Our only test on a doped crystal whose bands overlap by over 0.1 eV in r²SCAN was Cu₃SbSe₄, which is really a semiconductor, and there it missed measured coefficients by up to 370 μV/K. Those tests were with spin–orbit coupling."}, "notes": ["Each mass is that of one parabolic band with as many electrons and the same conductivity or Seebeck coefficient. Those are of the electrons alone, and count the undoped crystal's own among them.", "The values without an axis are for grains of all orientations side by side.", "While one sign of carrier conducts, the coefficient depends on how the relaxation time changes with energy, and not on its length. The second set of values has scattering in proportion to the density of states, which in doped crystals missed measurements by more, nearly always falling short, and sometimes had the wrong sign. Among undoped semimetals it had the measured sign in CoSi, NbP, NbAs, TaAs and ScAs, but on r²SCAN's bands not in Fe₂VAl.", "Doping only moves the Fermi level in the static crystal's bands, which is crude at 10²¹ per cm³. Phonon drag and polarons are left out, and whether the crystal can be so doped or so heated isn't calculated.", "The remaining notes are on the crystal's structure and ground state.", "A real form can lie above another if it is made at high pressure or temperature. DFT can also misrank two forms, as r²SCAN puts rutile above anatase, and hcp Co above bcc.", "Tm is calculated as trivalent, with its 4f electrons held in the core, so their moment and levels are left out. Its PAW file is pslibrary's, regenerated with an added f projector that was set by agreement with VASP.", "The ground state's values with spin–orbit coupling are our DFT code's without it, plus the changes that VASP finds in r²SCAN, since our DFT code can't add it with our PAW files that hold 4f electrons in the core."], "caution": "Some of these results are doubtful; see the notes after them.", "values": {"net_doping_per_cm3": [1e+18, 1e+19, 1e+20, 1e+21], "seebeck_coefficient_microvolt_per_K": {"300 K": [-2, -2, -2, -2], "600 K": [-4, -4, -4, -4], "900 K": [-7, -7, -7, -7]}, "seebeck_coefficient_with_scattering_by_density_of_states_microvolt_per_K": {"300 K": [5, 5, 6, 8], "600 K": [7, 8, 8, 13], "900 K": [8, 8, 9, 14]}, "seebeck_coefficient_by_axis_microvolt_per_K": {"a": {"300 K": [-4, -4, -4, -3], "600 K": [-8, -8, -8, -6], "900 K": [-12, -12, -12, -10]}, "c": {"300 K": [8, 8, 8, 5], "600 K": [13, 13, 13, 9], "900 K": [17, 17, 16, 8]}}, "conductivity_over_relaxation_time_1e18_per_ohm_m_s": {"300 K": [270, 270, 270, 280], "600 K": [270, 270, 270, 280], "900 K": [270, 270, 270, 280]}, "conductivity_over_relaxation_time_by_axis_1e18_per_ohm_m_s": {"a": {"300 K": [330, 340, 340, 350], "600 K": [330, 330, 330, 350], "900 K": [330, 330, 330, 340]}, "c": {"300 K": [140, 140, 140, 130], "600 K": [150, 150, 140, 130], "900 K": [150, 150, 150, 140]}}, "undoped_seebeck_coefficient_microvolt_per_K": {"300 K": -2, "600 K": -4, "900 K": -7}, "undoped_seebeck_coefficient_with_scattering_by_density_of_states_microvolt_per_K": {"300 K": 5, "600 K": 7, "900 K": 8}, "undoped_seebeck_coefficient_by_axis_microvolt_per_K": {"a": {"300 K": -4, "600 K": -8, "900 K": -12}, "c": {"300 K": 8, "600 K": 13, "900 K": 17}}, "undoped_conductivity_over_relaxation_time_1e18_per_ohm_m_s": {"300 K": 270, "600 K": 270, "900 K": 270}, "undoped_conductivity_over_relaxation_time_by_axis_1e18_per_ohm_m_s": {"a": {"300 K": 330, "600 K": 330, "900 K": 330}, "c": {"300 K": 140, "600 K": 150, "900 K": 150}}, "undoped_carriers_of_each_sign_per_cm3": {"300 K": 1.6e+21, "600 K": 1.6e+21, "900 K": 1.6e+21}, "fermi_level_above_the_conduction_band_bottom_eV": {"300 K": [0.51, 0.51, 0.52, 0.6], "600 K": [0.5, 0.51, 0.51, 0.6], "900 K": [0.5, 0.5, 0.51, 0.59]}, "conductivity_mass_in_electron_masses": {"300 K": [0.29, 0.29, 0.3, 0.34], "600 K": [0.3, 0.3, 0.31, 0.34], "900 K": [0.32, 0.32, 0.32, 0.36]}, "seebeck_mass_in_electron_masses": {"300 K": [0.72, 0.72, 0.73, 0.76], "600 K": [0.75, 0.75, 0.75, 0.75], "900 K": [0.77, 0.77, 0.77, 0.77]}, "highest_power_factor_over_relaxation_time_1e10_W_per_m_K2_s": {"300 K": 0.12, "600 K": 0.54, "900 K": 1.4}, "doping_at_that_power_factor_per_cm3": {"300 K": 3e+20, "600 K": 1e+17, "900 K": 1e+17}, "seebeck_coefficient_at_that_power_factor_microvolt_per_K": {"300 K": -2, "600 K": -4, "900 K": -7}, "overlap_of_these_bands_eV": 1.59}, "structure": {"cell": {"a": 4.448, "c": 7.311}, "sites": [["Tm", "2a", 0, 0, 0], ["Cu", "2c", "1/3", "2/3", 0.25], ["Sn", "2d", "1/3", "2/3", 0.75]], "relaxed_in": "r²SCAN", "starting_structure": "a calculated one from the Materials Project"}, "ground_state": {"method": "r²SCAN", "program": "our DFT code", "energy_above_hull_meV_per_atom": 87, "magnetic_order_without_4f_moments": "none"}, "notes_on_the_results": {"notes": ["The bands are r²SCAN's, corrected by a fit to HSE06's own levels at 58 k-points. Near the edges the fit misses a point that is left out of it by about 2 meV, on average.", "The bands have an overlap of 1.59 eV, against an overlap of 1.39 eV in r²SCAN. A narrow gap or an overlap can change much with the method, and these results with it. The 4f electrons of Tm are held in the core. That leaves out their moments, which would scatter the carriers, and their levels, which may lie in the gap and trap them.", "Within 0.3 eV of their bottom, the conduction bands have minima at M (3 valleys). Valleys with a barrier of under 15 meV between them count as one.", "These bands leave out spin–orbit coupling, which our DFT code can't give with the PAW files that we made to hold 4f in the core. It would change the coefficient wherever it splits or moves a band's edge. In VASP's r²SCAN, the bands have an overlap of 1.38 eV with it, and an overlap of 1.37 eV without.", "BoltzTraP2 interpolated the bands from 714 k-points that symmetry leaves distinct, and misses further points in and around the overlap by about 9 meV.", "If the real crystal has a gap, even HSE06 may leave it too narrow or closed, since the structure was relaxed without one, which can move the bonds that set it.", "The undoped crystal's own electrons and holes change the coefficient by 10 μV/K or more up to 10²¹ per cm³ at 300 K, up to 10²¹ at 600 K and up to 10²¹ at 900 K, and the second set's often at heavier doping and lower temperature too. Those values hang on the overlap, and on giving electrons and holes the same relaxation time.", "The undoped values hang on the overlap, and the coefficient above all on the assumption that electrons and holes have the same relaxation time. At 300, 600 and 900 K the two sets disagree even in its sign, so the bands alone don't settle it.", "The highest power factor is sought among the dopings of 10¹⁷ to 10²¹ per cm³ that give the coefficient the carriers' own sign, and leave the Fermi level within 0.5 eV of the overlap. At 600 and 900 K it is still rising at one of those limits. At 300, 600 and 900 K its coefficient is under 100 μV/K in size, so the carriers' own conduction of heat would leave a poor thermoelectric.", "The remaining notes are on the crystal's structure and ground state.", "The crystal lies 87 meV per atom above another structure of this formula, one built by analogy with a form of TmAuSn, in space group F-43m."]}, "run_times": {"this_property": ["Our DFT code, r²SCAN single point with band energies, 7 runs (6 atoms, 486 k-points): from 21 s (bands at 10 k-points) to 41 s (bands at 247 k-points) on 4 vCPUs (Intel Xeon), summing to 3.4 min.", "Gaussian-process model of a hybrid's correction to the bands, 3 runs: 2 s each on 4 vCPUs (AMD EPYC), summing to 6 s.", "Our DFT code, HSE06 single point with band energies, 2 runs (6 atoms, 75 k-points, light settings): 1.9 min (bands at 20 k-points) and 2.5 min (bands at 28 k-points) on 16 vCPUs (Intel Xeon).", "BoltzTraP2, band interpolation and Boltzmann transport (6 atoms, 11 bands, 714 irreducible k-points): 29 s on 4 vCPUs (AMD EPYC).", "BoltzTraP2, band interpolation and search for valleys (6 atoms, 11 bands, 714 irreducible k-points): 23 s on 4 vCPUs (AMD EPYC).", "Together these used 89 vCPU-minutes."]}}